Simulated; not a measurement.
{"formula": "Cu2HfTe2Se", "space_group": "C2/m", "property": "elastic stiffness", "method": {"name": "r²SCAN, from the stresses under strains of about 1% with the atoms relaxed, at 0 K", "program": "dft", "known_error": "In our tests of r²SCAN on semiconductors and insulators without moments, the bulk modulus was typically 6% from the measured one (167 crystals), and the shear modulus 4%, mostly too high (57). The strained cells have tetrahedra with Blöchl's correction."}, "notes": ["The constants are the independent ones, in Voigt's notation, with x along a and y in the plane of a and b.", "The first three moduli are a polycrystal's, as Hill's means of Reuss's and Voigt's bounds, and they give the sound speeds and the Debye temperature. The hydrostatic bulk modulus is a single crystal's, in the limit of zero pressure. The minimum conductivity is Cahill's estimate of what vibrations alone would carry in the same solid fully disordered, at high temperature, and isn't the crystal's.", "An elastically stable crystal can still have unstable vibrations.", "The values leave out spin–orbit coupling.", "The remaining notes are on the crystal's structure and ground state.", "r²SCAN puts Cu's and Ag's filled d levels too high, so such a compound's gap is typically 0.6 to 1.1 eV too narrow, and can close."], "structure": {"cell": {"a": 19.885, "b": 4.021, "c": 7.238, "beta": 98.39}, "sites": [["Cu", "4i", 0.0451, 0, 0.1569], ["Cu", "4i", 0.287, 0, 0.5761], ["Hf", "4i", 0.3579, 0, 0.9488], ["Te", "4i", 0.2498, 0, 0.2166], ["Te", "4i", 0.419, 0, 0.6294], ["Se", "4i", 0.083, 0, 0.854]], "relaxed_in": "r²SCAN", "starting_structure": "a calculated one from the Open Quantum Materials Database"}, "values": {"bulk_modulus_GPa": 48.3, "shear_modulus_GPa": 25.7, "young_modulus_GPa": 65.5, "poisson_ratio": 0.27, "elastically_stable": true, "elastic_constants_GPa": {"C11": 98.7, "C12": 28.8, "C13": 27.5, "C22": 107, "C23": 30.7, "C33": 71.2, "C44": 20.9, "C55": 26.7, "C66": 21.6, "C15": 10.7, "C25": 5.4, "C35": 7.1, "C46": 1.2}, "density_g_per_cm3": 7.42, "hydrostatic_bulk_modulus_GPa": 46.4, "bulk_modulus_bounds_GPa": [46.4, 50.1], "shear_modulus_bounds_GPa": [24.9, 26.5], "universal_anisotropy_index": 0.4, "bulk_over_shear_modulus": 1.88, "young_moduli_along_x_y_z_GPa": [82.8, 90.9, 57.8], "linear_compressibilities_along_x_y_z_per_TPa": [6.57, 5.01, 9.97], "longitudinal_sound_speed_km_per_s": 3.34, "transverse_sound_speed_km_per_s": 1.86, "mean_sound_speed_km_per_s": 2.07, "debye_temperature_K": 214, "minimum_lattice_thermal_conductivity_W_per_m_K": 0.47}, "ground_state": {"method": "r²SCAN", "program": "dft", "energy_above_hull_meV_per_atom": 14, "magnetic_order": "none"}, "run_times": {"this_property": ["r²SCAN relaxation in a fixed cell for the elastic constants, 9 runs (12 atoms, 1,568 k-points): from 67 s (8 steps) to 5.0 min (7 steps) on 16 vCPUs, summing to 21 min.", "r²SCAN single point for the elastic constants (12 atoms, 1,568 k-points): 2.0 min on 16 vCPUs (Intel Xeon).", "Together these used 6.0 vCPU-hours."]}}